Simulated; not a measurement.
{"formula": "TiB2", "space_group": "P6/mmm", "property": "the elastic constants, and the bulk, shear and Young's moduli, in a hybrid", "method": {"name": "small strains in a hybrid, starting from the crystal as relaxed in HSEsol", "program": "dft", "run_in": "HSEsol", "as_run": ["The DFT code strained the relaxed crystal in HSEsol. Its stresses are corrected for a coarse k-mesh by runs of r²SCAN. r²SCAN has next to no gap there, so that correction is rough."], "in_general": "The crystal is strained slightly along each independent direction, in the hybrid that relaxed it and its own magnetic order. Each cell's atoms are relaxed on a coarse k-mesh, and r²SCAN's change of stress on a fine one corrects for that, except in a magnetic or correlated insulator, or where a strain nearly closes r²SCAN's gap. The moduli are Hill's means at 0 K. The DFT code relaxes the crystal and each strained cell's atoms, and gives the stresses. Our own scripts combine them and fit the constants."}, "caution": "Some of these results are doubtful; see the notes after them.", "structure": {"cell": {"a": 3.003, "c": 3.176}, "sites": [["Ti", "1a", 0, 0, 0], ["B", "2d", "1/3", "2/3", 0.5]], "relaxed_in": "HSEsol", "starting_structure": "a measured one from the Crystallography Open Database"}, "values": {"bulk_modulus_in_GPa": 283, "shear_modulus_in_GPa": 289, "Young's_modulus_in_GPa": 647}, "notes_on_the_results": {"notes": ["The DFT code strained the relaxed crystal in HSEsol. Its stresses are corrected for a coarse k-mesh by runs of r²SCAN. r²SCAN has next to no gap there, so that correction is rough.", "Elastic constants in GPa (atoms relaxed under strains of about 2%, x along a and y in the plane of a and b): C₁₁ = 726, C₁₂ = 73.5, C₁₃ = 115, C₃₃ = 510, C₄₄ = 292.", "A polycrystal, by Hill's mean: bulk modulus 283 GPa, shear modulus 289 GPa, Young's modulus 647 GPa, Poisson's ratio 0.12.", "With 1,331 k-points on the coarse mesh in place of 1,000, the bulk and shear moduli are 283 and 289 GPa, and single strains' stiffnesses move by up to 1%.", "Held at the hybrid's lattice and not its own, and with its atoms relaxed, r²SCAN gives a bulk modulus of 291 GPa and a shear modulus of 286 GPa."], "on_the_method": {"caveats": ["With 1,331 k-points on the coarse mesh in place of 1,000, the bulk and shear moduli are 283 and 289 GPa, and single strains' stiffnesses move by up to 1%."]}}, "run_times": {"this_calculation": ["r²SCAN relaxation in a fixed cell for the elastic constants, 5 runs (3 atoms, 13,248 k-points): from 4 s (1 step) to 28 s (3 steps) on 16 vCPUs (Intel Xeon), summing to 64 s.", "HSEsol relaxation in a fixed cell for the elastic constants, 4 runs (3 atoms, 10×10×10 k-mesh): from 19 s (1 step) to 83 s (3 steps) on 16 vCPUs (AMD EPYC), summing to 3.2 min.", "r²SCAN single point for the elastic constants, 10 runs (3 atoms): from 1 s (10×10×10 k-mesh) to 6 s (13,248 k-points) on 4 vCPUs (Intel Xeon), summing to 35 s.", "r²SCAN single point for the elastic constants, 2 runs (3 atoms, 13,248 k-points): 5 to 13 s each on 16 vCPUs.", "HSEsol single point for the elastic constants, 4 runs (3 atoms, 11×11×11 k-mesh): 19 to 42 s each on 16 vCPUs, summing to 2.1 min.", "Together these used 1.8 vCPU-hours."]}}